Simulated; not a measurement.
{"step": "H2* + I* → HI* + H*", "face": "Al₃Ti(110)", "about": "Part of a network of reactions for the thermal atomic layer deposition of Al3Ti on itself. The slab was cut from the crystal at rev-vdW-DF2's lattice (a = 3.833, c = 8.610 Å), and is 8.1 Å thick, with its lowest 57% of atoms held and Al outermost. In rev-vdW-DF2 it had the lowest surface energy of 23 endings of 9 low-index faces that aren't polar, each in its smallest cell, at chemical potentials midway between those of the film's equilibria with its two neighbouring solids. In rev-vdW-DF2's tests of this slab with Cl, CO and an adatom, a finer k-mesh than the energies' moved an energy of adsorption by up to 0.03 eV (1.9%), a wider cell (where the site was the same) by 0.007 eV (0.5%), and more held layers by 0.07 eV (4.5%), where the percentages are of those energies' mean size.", "method": "Plane-wave PAW DFT in our DFT code. rev-vdW-DF2 made the structures and vibrations, from starts that learned potentials proposed, and r²SCAN+rVV10, optB88-vdW and RPBE are single points on those structures. optB88-vdW is close kin to rev-vdW-DF2, so their agreement shows little, and RPBE has no dispersion, so it binds large fragments too weakly. A star marks what is adsorbed. Each fragment is alone in its cell on a clean face, where a film that grows is crowded and rough. Energies are electronic, with no zero-point energy unless they say so. The slab is Al66Ti18, with its lowest 48 atoms held, in a cell of 1.40 nm² by 25 Å, with a dipole correction. Its k-mesh is 2×2 shifted for structures and 3×3 shifted for energies, which are extrapolated from a Gaussian smearing of 0.2 eV. Each energy had a search for lower electronic states. rev-vdW-DF2's also tested for a magnet, and the other methods have spin only where it found one. Wavenumbers are with the slab held still, so by the reduced mass the stretch of a bond to one of its atoms is too low, by up to about half where that atom is much the lighter. Reactants and products are each at their lowest found, and apart, from runs that aren't among those timed here. For a metal complex that any cycle doses, a whole silane, H2, O2, O3 and N2O, that is only among the forms in which it lands from the gas. Atoms count as bonded within 1.22 times the sum of their covalent radii plus 0.1 Å, and hollows of different stacking aren't told apart.", "search": "The learned potential PET-MAD began 36 scans and 80 guesses with the bonds half made, and refined the lowest, which it also tried at 24 other places. Another learned potential climbed from 32 copies of the lowest tops. DFT tried 3 of the lowest paths, and a lower one may exist. Moves between sites and conformers are taken to be faster than the step. One calculator jumped between all these structures, which is the likely cause of any warning on its trajectory's energy.", "known_errors": ["Against 15 barriers of small molecules on Ru, Rh, Ir and NiAl, derived from measurements (three are those of functionals that match molecular beams, one of them RPBE), the mean absolute error was 0.41 eV (46% of the mean size) in rev-vdW-DF2, 0.50 (55%) in r²SCAN+rVV10, 0.35 (39%) in optB88-vdW and 0.16 (18%) in RPBE. On average rev-vdW-DF2 put the 7 from the gas 0.56 eV (77%) too low, the 5 splittings on the surface 0.29 eV (31%) too low and the 3 recombinations 0.28 eV (22%) too high. In rev-vdW-DF2, 29 differences between them of over 0.2 eV (0.87 on average) were 58% off, and 86% had the right sign. So rev-vdW-DF2 missed our pass mark (0.2 eV and 25%, with differences under 50% off and 85% right in sign). RPBE met it. Trends between faces are barely tested. No measured case had a halogen, a precursor or a large ligand, or was on Mo or a silicide.", "A random 162 steps were searched again on PET-MAD alone, about three times as hard and from another seed. In rev-vdW-DF2 its top was over 0.1 eV lower (about 14% of a typical barrier) in 24, and that much higher in 11. Only 10 of the lower ones were converged saddles that lead to the products, and those were at most 0.5 eV lower.", "As a test of the program alone, VASP made r²SCAN+rVV10 single points on the same structures for 1099 steps of smaller fragments without spin. Its barriers differed from our DFT code's by a mean 0.004 eV (0.6% of their mean size), and by at most 0.03."], "outcome": "The top is a saddle that was converged on DFT's forces, with a negative curvature along its mode. DFT relaxations from its two sides gave the structures before and after it. Those could stop at 0.05 eV/Å, so either may be a shelf and no true minimum.", "top_above_the_reactants_eV": {"rev-vdW-DF2": 1.47, "r²SCAN+rVV10": 1.51, "optB88-vdW": 1.51, "RPBE": 1.53, "range": "0.06 eV, 4% of their mean size (0.04 eV without RPBE)"}, "reaction_energy_eV": {"rev-vdW-DF2": 1.19, "r²SCAN+rVV10": 1.24, "optB88-vdW": 1.24, "RPBE": 1.3, "range": "0.11 eV, 9% of their mean size (0.05 eV without RPBE)", "signs": "agree"}, "rates": {"about": "By transition-state theory, at kT/h over the highest in free energy of the top and the two sides, with no tunnelling, diffusion or count of equivalent paths. Where two fragments meet, a constant is per site, and is to be multiplied by both coverages. The adsorbate's atoms vibrate harmonically on a rigid slab, with imaginary modes and those under 50 cm⁻¹ raised to that, which understates the entropy of what is loosely bound.", "°C": [200, 300, 400], "forward": {"rev-vdW-DF2_zero_point_change_to_the_top_eV": -0.02, "rev-vdW-DF2_prefactor_over_the_top_at_300_°C_per_s": "2.8e+10", "log10_rate_constant_per_s": {"rev-vdW-DF2": [-4.9, -2.4, -0.6], "r²SCAN+rVV10": [-5.3, -2.7, -0.8], "optB88-vdW": [-5.3, -2.6, -0.8], "RPBE": [-5.5, -2.8, -0.9], "range": [0.6, 0.4, 0.3], "range_without_RPBE": [0.4, 0.3, 0.2]}}, "backward": {"rev-vdW-DF2_zero_point_change_to_the_top_eV": -0.04, "rev-vdW-DF2_prefactor_over_the_top_at_300_°C_per_s": "5.8e+12", "log10_rate_constant_per_s": {"rev-vdW-DF2": [10.1, 10.6, 11.0], "r²SCAN+rVV10": [10.3, 10.7, 11.1], "optB88-vdW": [10.3, 10.8, 11.1], "RPBE": [10.7, 11.1, 11.4], "range": [0.6, 0.5, 0.4], "range_without_RPBE": [0.2, 0.2, 0.1]}}}, "in_rev-vdW-DF2": {"apart": {"H2*": "no bond to the slab", "I*": "I to 2 Al", "H*": "H to 2 Al and 1 Ti", "HI*": "no bond to the slab"}, "along_the_path": {"before": {"eV_against_the_top_on_the_structures_mesh": -1.48, "parting_H1–H2_Å": 0.75, "forming_H1–I3_Å": 4.03, "bonded": "I to 2 Al"}, "top": {"eV_against_the_top_on_the_structures_mesh": 0.0, "parting_H1–H2_Å": 2.23, "forming_H1–I3_Å": 1.66, "bonded": "H to 2 Al"}, "after": {"eV_against_the_top_on_the_structures_mesh": -0.03, "parting_H1–H2_Å": 2.73, "forming_H1–I3_Å": 1.7, "bonded": "H to 2 Al"}}, "at_the_top": {"bonds_to_the_slab_Å": {"H2–Al(s)": [1.79, 1.81]}, "own_bonds_Å": {"H1–I3": 1.66}, "bader_charge_e": -0.9, "bader_charges_e": {"H1": -0.04, "H2": -0.85, "I3": -0.01}, "work_function_eV": {"clean": 4.3, "with_it": 4.28}, "largest_move_of_a_slab_atom_Å": 0.08, "wavenumbers_cm-1": "121i 19 24 33 248 359 894 1076 1897", "structure_Å": "H1 0.00 0.00 2.15; H2 1.08 -1.68 1.16; I3 0.13 1.25 3.23; Al(s) 2.49 -1.76 0.01; Al(s) -0.28 -1.76 0.01"}}, "run_times": ["a search for a fragment's poses with the learned potential PET-MAD (86 atoms): 191 s on 16 vCPUs (Intel Xeon).", "a search for a step's saddles with the learned potential PET-MAD (87 atoms): 3,400 s on 16 vCPUs (AMD EPYC).", "rev-vdW-DF2 search for a saddle and its ends in our DFT code, with the learned potential PET-MAD choosing the steps, 2 runs (87 atoms): 328 to 3,439 s each on 16 vCPUs (AMD EPYC, Intel Xeon).", "rev-vdW-DF2 relaxation of a slab in our DFT code (84 atoms): 22 s on 16 vCPUs (AMD EPYC).", "rev-vdW-DF2 single point on a slab in our DFT code, with a search for lower electronic states, 3 runs (84 to 87 atoms): 16 to 237 s each on 16 vCPUs (AMD EPYC, Intel Xeon).", "r²SCAN+rVV10 single point on a slab in our DFT code, with a search for lower electronic states, 2 runs (84 to 87 atoms): 87 to 162 s each on 16 vCPUs (AMD EPYC).", "optB88-vdW single point on a slab in our DFT code, with a search for lower electronic states, 2 runs (84 to 87 atoms): 23 to 58 s each on 16 vCPUs (AMD EPYC).", "RPBE single point on a slab in our DFT code, with a search for lower electronic states, 2 runs (84 to 87 atoms): 21 to 31 s each on 16 vCPUs (AMD EPYC).", "searches for saddles and their ends with a learned potential, and not DFT (87 atoms): 29 s on one shared H100.", "rev-vdW-DF2 force constants of an adsorbate by finite differences in our DFT code (87 atoms): 179 s on 16 vCPUs (AMD EPYC)."]}